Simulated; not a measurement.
{"material": "amorphous C₅₆H₄₄ at 1.587 g/cm³", "family": "covalent amorphous films", "design": {"base": "C", "second": "H", "second_percent": 44, "third": null, "third_percent": 0, "fourth": null, "fourth_percent": 0, "packing": 66}, "nominal_atomic_percent": {"C": 56.0, "H": 44.0}, "method": "One cell of this glass, which learned potentials quenched from the melt and DFT then relaxed. One cell's values scatter about the glass's. Springs hindered gas molecules from forming while it was hot, and where there is Si they also hinder any O from bonding to C or H. The density is an input. So fast a quench leaves far more dangling bonds than a real film has, and the composition may really crystallise or unmix. VASP then calculated the cells in r²SCAN+rVV10 at one k-point, without spin. A cell counts as relaxed if no force is over 0.15 eV/Å. A learned potential proposes how the ions follow a strain or a field, and directions in which it slides are pinned. That can leave one cell's modulus a fifth too high. The moduli are Voigt's averages, an upper bound. Neighbours are counted within 0.4 Å of the sum of their covalent radii but not across four-membered rings, and their means are over the atoms other than hydrogen. The mean bond length averages each kind of bond's median, and leaves out bonds to hydrogen. The formation energy is from the elements' crystals and molecules, whose runs had their own cutoff and k-meshes, with no correction. The electrons' responses are plain r²SCAN's. The spectrum is of independent electrons on a finer mesh, with the empty bands raised by HSE06's shift. The index is at 633 nm, from ε∞ in a finite field, with that spectrum's dispersion. A defect's absorption can pull a cell's index below √ε∞.", "check_against_measurements": {"summary": "Against measurements on deposited films, at their measured densities, this method's mean error, and its root-mean-square error in a change, were: Young's modulus 15% high and 31% (9 cases, and 4 with no value); index 31% high and 76% (10 cases, and 7 with no value); dielectric constant κ 4% low and 23% (13 cases, and 1 with no value). Over amorphous materials of all sorts, they were 1% high and 2% for 50 bond lengths, and 1% high and 13% for 53 coordination numbers. The index did no better than predicting no change. No formation energy or thermal conductivity was compared.", "properties": {"Young's modulus": {"bar": "missed, with an error in a change of 31%, against a bar of 22% and 143% for predicting no change", "least_change_taken_as_resolved": "37%"}, "dielectric constant κ": {"bar": "missed, with an error in a change of 23%, against a bar of 15% and 40% for predicting no change", "least_change_taken_as_resolved": "27%"}, "mean bond length": {"bar": "missed, with an error in a change of 2.7% among films, against a bar of 2% and 22% for predicting no change", "least_change_taken_as_resolved": "4%"}, "mean coordination number": {"bar": "missed, with an error in a change of 13% (15% among films), against a bar of 10% and 69% for predicting no change", "least_change_taken_as_resolved": "17%"}}, "failed": {"refractive index": "an error in a change of 76%, against a bar of 3.5% and 18% for predicting no change"}}, "atoms_in_the_cell": {"C": 81, "H": 64}, "density_g_per_cm3": 1.587, "youngs_modulus_gpa": 49.1, "mean_coordination": 3.333, "mean_bond_length_angstrom": 1.44, "formation_energy_ev_per_atom": 0.069, "pressure_gpa": 2.748, "bulk_modulus_gpa": 42.805, "shear_modulus_gpa": 18.757, "hse06_gap_between_levels_at_gamma_ev": 0.331, "failures": ["It gave no response to a field. Its gap in r²SCAN is under 0.25 eV, which is too narrow for a finite field."], "structure_from_the_learned_potential": {"cubic_cell_side_angstrom": 10.277, "positions_angstrom": {"C": [[0.278, 7.086, 1.476], [6.654, 7.144, 6.351], [9.953, 9.497, 5.361], [5.781, 9.684, 2.575], [10.159, 6.745, 2.844], [8.739, 7.43, 7.592], [8.666, 4.653, 3.547], [8.883, 3.256, 3.988], [2.659, 6.884, 5.485], [4.638, 8.694, 2.618], [3.363, 8.832, 6.914], [3.369, 9.301, 2.801], [0.992, 9.714, 9.099], [0.185, 8.403, 0.877], [9.673, 0.566, 5.893], [0.171, 2.636, 6.969], [7.809, 5.36, 4.579], [4.168, 1.071, 1.745], [2.923, 4.366, 9.725], [3.187, 0.362, 2.526], [7.842, 5.889, 10.266], [3.2, 8.578, 9.872], [6.093, 2.539, 0.37], [2.039, 1.088, 2.899], [2.487, 9.843, 9.485], [4.727, 2.889, 0.173], [5.992, 8.095, 7.081], [7.992, 6.776, 6.579], [3.565, 0.308, 8.584], [7.022, 4.738, 0.444], [1.624, 6.507, 9.684], [4.502, 2.915, 4.702], [4.504, 7.877, 7.06], [8.245, 3.086, 9.339], [8.133, 8.583, 8.121], [0.968, 6.129, 0.719], [9.215, 2.12, 10.006], [4.9, 7.366, 2.686], [7.134, 3.493, 10.247], [2.139, 5.317, 8.854], [9.408, 4.833, 6.549], [6.041, 10.129, 4.022], [6.238, 10.187, 8.537], [4.205, 3.868, 9.511], [1.705, 2.256, 2.253], [0.5, 4.371, 2.27], [8.689, 2.721, 5.344], [7.565, 7.137, 0.782], [10.262, 9.622, 1.706], [3.545, 0.02, 7.065], [5.013, 4.322, 8.322], [2.863, 7.293, 10.014], [6.796, 8.931, 7.898], [0.293, 1.259, 6.706], [5.47, 0.618, 1.745], [1.117, 3.309, 7.786], [5.142, 3.336, 7.14], [1.023, 4.643, 8.078], [4.857, 9.965, 9.08], [9.227, 9.577, 2.843], [2.191, 3.969, 0.589], [10.007, 7.55, 3.948], [9.995, 6.793, 8.033], [4.602, 8.884, 9.819], [0.559, 3.026, 2.595], [3.947, 6.241, 2.678], [6.428, 1.424, 1.138], [9.752, 8.958, 4.109], [2.546, 2.794, 1.248], [3.811, 2.225, 1.025], [1.193, 4.817, 1.166], [4.341, 3.793, 5.928], [9.473, 3.416, 6.31], [8.445, 5.627, 5.906], [10.076, 5.275, 3.207], [10.239, 5.431, 7.552], [0.397, 8.521, 9.802], [8.639, 1.333, 5.357], [3.703, 7.921, 5.786], [9.862, 2.496, 3.417], [0.529, 7.29, 9.045]], "H": [[7.475, 1.207, 1.303], [1.442, 0.715, 3.719], [4.829, 2.338, 7.441], [8.102, 4.637, 2.603], [6.911, 0.212, 9.343], [0.347, 5.165, 4.156], [8.79, 3.972, 9.024], [0.863, 9.527, 8.042], [0.191, 8.826, 6.044], [8.697, 9.199, 8.808], [7.842, 2.627, 8.432], [3.691, 6.636, 10.267], [5.358, 8.184, 10.128], [6.265, 0.727, 7.809], [6.895, 4.758, 4.686], [7.611, 6.079, 9.212], [8.041, 0.858, 4.609], [5.944, 7.087, 2.73], [7.49, 6.326, 4.188], [1.165, 0.777, 7.093], [6.196, 3.255, 6.85], [0.95, 9.877, 2.134], [6.667, 9.199, 2.177], [8.836, 0.3, 2.978], [2.783, 0.588, 6.532], [5.099, 10.218, 4.558], [6.059, 6.533, 5.687], [2.785, 5.765, 8.096], [8.078, 8.004, 0.377], [3.064, 5.934, 5.156], [4.222, 8.334, 4.938], [4.497, 0.34, 6.636], [3.516, 1.384, 8.756], [5.553, 2.83, 4.412], [6.492, 0.834, 4.03], [2.535, 8.729, 3.189], [2.484, 8.467, 7.433], [4.271, 7.038, 7.707], [7.876, 7.014, 1.819], [1.99, 7.244, 4.705], [4.584, 5.242, 7.937], [8.864, 1.093, 9.931], [4.125, 5.568, 3.518], [1.941, 2.739, 8.195], [9.338, 2.366, 0.781], [4.129, 1.908, 4.88], [6.008, 4.594, 8.654], [2.482, 0.153, 0.132], [10.027, 7.004, 4.884], [8.905, 5.646, 0.005], [3.283, 3.868, 6.197], [2.041, 6.691, 6.362], [2.904, 6.549, 2.681], [8.396, 8.956, 2.516], [4.095, 5.623, 1.785], [10.195, 2.182, 9.543], [6.195, 4.958, 1.112], [6.501, 7.333, 0.788], [10.057, 1.521, 3.807], [0.494, 0.373, 9.327], [10.015, 0.174, 1.05], [3.95, 3.311, 3.848], [6.672, 9.421, 4.56], [4.664, 4.811, 5.692]]}}, "structure_relaxed_by_dft": {"cubic_cell_side_angstrom": 10.277, "positions_angstrom": {"C": [[0.244, 7.074, 1.478], [6.65, 7.177, 6.314], [9.905, 9.51, 5.381], [5.802, 9.647, 2.525], [10.151, 6.751, 2.852], [8.749, 7.474, 7.555], [8.69, 4.653, 3.55], [8.929, 3.256, 4.038], [2.638, 6.874, 5.482], [4.66, 8.655, 2.597], [3.345, 8.847, 6.895], [3.389, 9.268, 2.796], [0.959, 9.722, 9.086], [0.182, 8.386, 0.876], [9.618, 0.57, 5.92], [0.111, 2.637, 7.021], [7.798, 5.347, 4.567], [4.178, 1.049, 1.717], [2.93, 4.365, 9.712], [3.201, 0.335, 2.51], [7.857, 5.907, 10.239], [3.191, 8.576, 9.867], [6.108, 2.552, 0.389], [2.057, 1.06, 2.889], [2.466, 9.841, 9.469], [4.748, 2.903, 0.18], [5.978, 8.122, 7.053], [7.988, 6.815, 6.55], [3.54, 0.318, 8.569], [7.036, 4.758, 0.431], [1.606, 6.504, 9.69], [4.479, 2.901, 4.701], [4.488, 7.895, 7.057], [8.265, 3.063, 9.371], [8.13, 8.63, 8.088], [0.955, 6.111, 0.729], [9.22, 2.101, 10.075], [4.934, 7.327, 2.688], [7.151, 3.501, 10.264], [2.127, 5.318, 8.848], [9.388, 4.851, 6.549], [6.1, 10.106, 3.96], [6.215, 10.214, 8.515], [4.217, 3.891, 9.509], [1.725, 2.242, 2.255], [0.532, 4.36, 2.3], [8.642, 2.729, 5.382], [7.542, 7.162, 0.741], [0.037, 9.598, 1.729], [3.525, 0.04, 7.047], [5.016, 4.339, 8.307], [2.853, 7.288, 10.029], [6.786, 8.968, 7.866], [0.247, 1.266, 6.72], [5.482, 0.594, 1.708], [1.058, 3.308, 7.834], [5.133, 3.331, 7.138], [1.005, 4.657, 8.08], [4.839, 9.979, 9.073], [9.246, 9.612, 2.844], [2.198, 3.96, 0.586], [10.014, 7.571, 3.956], [10.015, 6.839, 7.983], [4.592, 8.904, 9.83], [0.603, 3.025, 2.63], [3.991, 6.185, 2.725], [6.445, 1.413, 1.131], [9.73, 8.971, 4.12], [2.559, 2.786, 1.239], [3.822, 2.214, 1.008], [1.211, 4.811, 1.18], [4.328, 3.787, 5.926], [9.42, 3.427, 6.353], [8.435, 5.651, 5.887], [10.086, 5.279, 3.235], [10.239, 5.463, 7.526], [0.395, 8.521, 9.797], [8.571, 1.339, 5.393], [3.685, 7.915, 5.777], [9.943, 2.513, 3.527], [0.552, 7.312, 9.004]], "H": [[7.492, 1.189, 1.302], [1.443, 0.654, 3.683], [4.8, 2.341, 7.455], [8.122, 4.59, 2.606], [6.889, 0.256, 9.317], [0.372, 5.19, 4.181], [8.824, 3.939, 9.038], [0.835, 9.536, 8.022], [0.136, 8.842, 6.077], [8.691, 9.265, 8.767], [7.857, 2.585, 8.471], [3.67, 6.631, 0.045], [5.351, 8.208, 10.15], [6.222, 0.756, 7.785], [6.922, 4.684, 4.688], [7.629, 6.079, 9.176], [8.003, 0.885, 4.606], [5.982, 7.049, 2.688], [7.425, 6.287, 4.155], [1.142, 0.786, 7.069], [6.186, 3.222, 6.843], [1.006, 9.745, 2.191], [6.676, 9.16, 2.096], [8.911, 0.359, 2.983], [2.77, 0.621, 6.511], [5.169, 10.195, 4.523], [6.057, 6.566, 5.645], [2.772, 5.776, 8.089], [8.013, 8.047, 0.316], [3.039, 5.914, 5.166], [4.219, 8.318, 4.929], [4.487, 0.354, 6.624], [3.486, 1.394, 8.755], [5.53, 2.823, 4.395], [6.535, 0.823, 3.936], [2.566, 8.698, 3.219], [2.464, 8.49, 7.42], [4.261, 7.081, 7.742], [7.872, 7.065, 1.779], [1.969, 7.228, 4.694], [4.564, 5.249, 7.909], [8.878, 1.067, 9.988], [4.2, 5.524, 3.574], [1.855, 2.721, 8.283], [9.309, 2.345, 0.859], [4.115, 1.889, 4.893], [6.016, 4.628, 8.618], [2.456, 0.147, 0.123], [10.073, 7.033, 4.899], [8.925, 5.68, 10.276], [3.267, 3.867, 6.204], [2.015, 6.698, 6.363], [2.942, 6.484, 2.749], [8.384, 9.04, 2.504], [4.129, 5.553, 1.835], [10.217, 2.173, 9.643], [6.193, 4.99, 1.084], [6.467, 7.308, 0.757], [10.175, 1.564, 3.965], [0.468, 0.388, 9.316], [10.161, 0.195, 1.096], [3.912, 3.287, 3.848], [6.755, 9.408, 4.489], [4.653, 4.808, 5.684]]}}, "run_times": ["melt and quenches on learned NEPs in LAMMPS, and an anneal on PET-MAD-S 1.6, 6 runs (145 to 146 atoms): 10,347 to 11,283 s each on 4 vCPUs (AMD EPYC).", "r²SCAN+rVV10 relaxation in VASP, 6 runs (145 to 146 atoms): 604 to 2,866 s each on 16 vCPUs (AMD EPYC).", "r²SCAN response to a field in VASP, with no result, 3 runs: 56 to 76 s each on 16 vCPUs (AMD EPYC, Intel Xeon).", "r²SCAN+rVV10 elastic constants in VASP, 6 runs (145 to 146 atoms): 811 to 1,152 s each on 16 vCPUs (AMD EPYC).", "HSE06 levels in VASP, 4 runs (145 to 146 atoms): 75 to 503 s each on 16 vCPUs (AMD EPYC).", "r²SCAN optical spectrum in VASP, 4 runs (145 to 146 atoms): 365 to 420 s each on 16 vCPUs (AMD EPYC).", "r²SCAN response to a field in VASP (146 atoms): 817 s on 16 vCPUs (AMD EPYC).", "r²SCAN+rVV10 force constants in VASP (146 atoms): 569 s on 16 vCPUs (AMD EPYC)."]}